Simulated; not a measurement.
{"formula": "CuNi3Se8", "space_group": "C2/m", "property": "relaxed structure and formation energy", "method": {"name": "r²SCAN", "program": "dft", "known_error": "On compounds other than oxides and halides in our tests, it missed measured formation enthalpies by 0.06 eV per atom and volumes by 1.6% on average. Its competing phases and elements may have used any of our builds. Put on one zero, their energies agreed within 0.13 meV per atom in nine of ten, but about one magnetic run in fifty ended in another state."}, "notes": ["A learned potential took the relaxation's first steps, and DFT finished it. No distortion of lower symmetry was looked for, except any that an order of spins or orbitals brings, so the crystal may be unstable against one.", "The hull is built from a list of measured and predicted phases of these elements, in the same method. Most of those were relaxed by a learned potential and then loosely by DFT, which in a few left the potential's cell as it was.", "In our tests the cohesive energies of 22 transition metals missed by 0.4 eV per atom on average, and a compound carries its elements' errors in proportion.", "The states at the Fermi level are averaged over about 0.1 eV.", "A label such as Ni1 counts that element's sites, in the structure's order.", "The formation energy is relative to fcc Cu, ferromagnetic fcc Ni and trigonal Se.", "Our list of phases has no other structure of this formula, so none was compared."], "values": {"formation_energy_eV_per_atom": -0.24, "energy_above_hull_meV_per_atom": 38, "cohesive_energy_eV_per_atom": 3.41, "band_gap_eV": 0.0, "states_at_fermi_level_per_eV_per_atom": 0.43, "unenhanced_sommerfeld_coefficient_mJ_per_K2_per_mol_of_atoms": 1.02, "density_g_per_cm3": 6.44, "volume_Å3_per_atom": 18.72, "magnetic_order": "none", "dimensions_of_bonding": 3, "is_polar": false, "nearest_neighbours_Å": {"Ni–Se": 2.38, "Cu–Se": 2.39}, "neighbours": {"Cu": "6 Se (4 at 2.39 and 2 at 2.70 Å) [CuSe₆ octahedron, uneven bonds, angles 82 to 98°]", "Ni1": "6 Se (4 at 2.38 and 2 at 2.45 Å) [NiSe₆ octahedron, angles 82 to 98°]", "Ni2": "6 Se (2 at 2.39, 2 at 2.40 and 2 at 2.41 Å) [NiSe₆ octahedron, angles 82 to 98°]", "Se1": "2 Ni at 2.41 Å, 1 Se at 2.60 Å and 1 Cu at 2.70 Å", "Se2": "3 Ni (2 at 2.40 and 1 at 2.45 Å)", "Se3": "2 Ni at 2.38 and 2.39 Å and 1 Cu at 2.39 Å"}, "shortest_distances_of_other_pairs_Å": {"Cu–Ni": 3.56, "Ni–Ni": 3.56}, "lowest_mixture_of_other_formulas": [{"formula": "NiSe2", "space_group": "Pa-3", "share_of_atoms": 0.75, "formation_energy_eV_per_atom": -0.325, "structure_is_from": "the Materials Project"}, {"formula": "CuSe", "space_group": "P-3m1", "share_of_atoms": 0.167, "formation_energy_eV_per_atom": -0.203, "structure_is_from": "our own calculations"}, {"formula": "Se", "share_of_atoms": 0.083}], "energy_above_that_mixture_meV_per_atom": 38}, "structure": {"cell": {"a": 10.002, "b": 7.117, "c": 7.821, "beta": 126.18}, "sites": [["Cu", "2a", 0, 0, 0], ["Ni", "2b", 0, 0.5, 0], ["Ni", "4f", 0.25, 0.25, 0.5], ["Se", "4i", 0.0499, 0, 0.3793], ["Se", "4i", 0.4499, 0, 0.6535], ["Se", "8j", 0.1962, 0.2503, 0.1594]], "relaxed_in": "r²SCAN", "before_relaxation": {"source": "a calculated one from the Alexandria database", "space_group": "C2/m", "cell": {"a": 9.712, "b": 7.243, "c": 7.862, "beta": 126.01}, "sites": [["Cu", "2a", 0, 0, 0], ["Ni", "2b", 0, 0.5, 0], ["Ni", "4f", 0.25, 0.25, 0.5], ["Se", "4i", 0.0463, 0, 0.3717], ["Se", "4i", 0.4559, 0, 0.6579], ["Se", "8j", 0.2027, 0.252, 0.1637]]}}, "notes_on_the_results": {"notes": ["Through its 6 Se, Cu shares edges with 6 Ni. Through its 6 Se, each Ni shares edges with 2 Cu and 4 Ni.", "The relaxed crystal is itself among the listed phases, one from Alexandria.", "No lower state came from starting with parallel or opposed spins. The first, coarse run had moments, which died in the relaxation."]}, "run_times": {"relaxation_and_ground_state": ["The learned potential PET-OMat, first guess at the structure, which DFT may not use (12 atoms): 9 s on 4 vCPUs (AMD EPYC).", "r²SCAN single point, 3 runs (12 atoms): from 17 s (150 k-points, light settings) to 22 s (160 k-points, light settings) on 4 vCPUs (AMD EPYC), summing to 60 s.", "r²SCAN single point, 9 runs: from 10 s (12 atoms, 150 k-points, spin-polarised, light settings) to 37 s (24 atoms, 80 k-points, spin-polarised, light settings) on 16 vCPUs (AMD EPYC), summing to 2.9 min.", "r²SCAN relaxation, 2 runs (12 atoms, 189 k-points, spin-polarised, 7 steps): 30 to 33 s each on 16 vCPUs (AMD EPYC).", "r²SCAN single point with band energies (12 atoms, 192 k-points, bands at 284 k-points): 25 s on 16 vCPUs (AMD EPYC).", "Together these used 74 vCPU-minutes."]}}